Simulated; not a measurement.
{"formula": "CaPu2I6", "space_group": "C2/m", "property": "a calculation that gave no result", "of": {"calculation": "the peeling of one layer"}, "method": {"name": "the peeling of one layer, for the crystal as relaxed in r²SCAN+rVV10", "program": "The DFT code for the ground state"}, "notes": ["The remaining notes are on the crystal's structure and ground state.", "A partly filled 5f shell has several states in r²SCAN, and a calculation can end in one that is up to 0.1 eV per atom above the lowest, with another gap and another ranking of the magnetic orders. In our tests, r²SCAN's volumes for metals with moments on plutonium ran from 6% too small to 10% too large. In our tests, r²SCAN put plutonium's dihalides, Pu₂Cl₅ and Pu₂Br₅ 50 to 150 meV per atom below mixtures of the metal and the trihalide. That is doubtful, since a study of the phase diagram of Pu and PuCl₃ found no lower chloride (Los Alamos report LADC-5728).", "The ground state's moments on plutonium are the spins alone, without the orbital moments that spin–orbit coupling brings. The real moments on plutonium, and their order, may be quite different, and in many such metals they vanish.", "DFT can miss strong correlation in the 5f bands of plutonium, so the real states at the Fermi level may be quite different.", "Without a U, r²SCAN+rVV10 can turn an insulating oxide or halide with moments into a metal.", "r²SCAN+rVV10 can give a metal moments that are too large, or that the real one lacks, and can choose the wrong order."], "caution": "The crystal's structure or ground state is in some doubt; see the notes after the results.", "structure": {"cell": {"a": 16.273, "b": 4.402, "c": 10.472, "beta": 103.12}, "sites": [["Ca", "2a", 0, 0, 0], ["Pu", "4i", 0.3313, 0, 0.662], ["I", "4i", 0.0227, 0, 0.3051], ["I", "4i", 0.3122, 0, 0.3531], ["I", "4i", 0.3608, 0, 0.9766]], "relaxed_in": "r²SCAN+rVV10", "starting_structure": "a calculated one from the Alexandria database"}, "ground_state": {"method": "r²SCAN+rVV10", "program": "dft", "energy_above_hull_meV_per_atom": 33, "magnetic_order": "ferrimagnetic", "kind_of_order_is_decided_in_this_method": false}, "notes_on_the_results": {"notes": ["One of the crystal's layers was to be taken out into vacuum, but one of the runs needed more memory than a run is given here.", "The remaining notes are on the crystal's structure and ground state.", "Its opposed Pu moments are equal, as in an antiferromagnet, and it counts as ferrimagnetic only because the cell that was calculated lacks the symmetry that relates their sites in the structure that is given.", "In its magnetic order, a distortion shifts atoms by up to 0.02 Å, which is averaged out in the structure that is given.", "Spin–orbit coupling takes the ground state's density of states at the Fermi level from 0.21 to 0.56 per eV per atom. So large a change may come from a sharp peak, and is then unreliable."]}, "run_times": {"this_calculation": ["r²SCAN+rVV10 single point, with its SCF unconverged, 2 runs (18 atoms, 325 k-points, spin-polarised): 2.1 to 4.9 h each on 16 vCPUs (Intel Xeon).", "r²SCAN+rVV10 single point, out of memory (18 atoms, 325 k-points, spin-polarised): 3 s on 32 vCPUs (Intel Xeon).", "Together these used 112 vCPU-hours."]}}